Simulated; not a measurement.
{"material": "amorphous Al₃₆Na₃₁Si₁₇Zr₁₆ oxide", "nominal_atomic_percent": {"Al": 15.29, "Na": 13.16, "O": 57.54, "Si": 7.22, "Zr": 6.79}, "how_its_cells_were_made": "The learned potential PET-MAD-S 1.6 cooled 6 melts of about 98 atoms (starting temperature 3300 to 3700 K) at 73 to 82 K/ps, with its pressure corrected to DFT's, to 45% of their starting temperature, and then to 300 K in a few ps. VASP, in r²SCAN+rVV10 without spin, then relaxed each glass's atoms and volume at 0 K. Springs kept the hot anions from pairing. So fast a quench leaves more disorder than a real glass has, and the composition may really crystallise or unmix.", "cell": "Number 6 of 6. One cell's values scatter about the glass's.", "atoms_in_the_cell": {"Al": 15, "Na": 13, "O": 57, "Si": 8, "Zr": 6}, "structure": {"method": "A learned potential's quench, last relaxed in r²SCAN+rVV10 by our DFT code.", "cubic_cell_side_angstrom": 10.824, "positions_angstrom": {"Al": [[0.89, 4.69, 3.45], [2.71, 10.69, 0.37], [9.62, 1.04, 9.87], [0.61, 6.43, 0.71], [7.0, 9.95, 2.95], [9.14, 8.62, 10.11], [9.29, 0.85, 6.45], [4.65, 5.92, 0.6], [5.9, 9.35, 0.69], [2.15, 7.23, 4.78], [5.65, 1.71, 1.81], [3.72, 7.39, 8.78], [6.18, 6.8, 2.74], [9.82, 10.57, 1.75], [4.82, 1.87, 6.94]], "Na": [[2.43, 4.75, 6.63], [0.78, 3.1, 0.79], [9.86, 8.79, 6.84], [7.11, 4.06, 7.1], [9.99, 7.88, 3.05], [10.75, 1.88, 3.85], [6.53, 3.55, 10.05], [8.4, 5.77, 4.75], [4.27, 4.3, 4.16], [7.35, 10.65, 8.52], [6.91, 2.44, 4.47], [4.18, 10.25, 3.85], [9.95, 5.74, 8.72]], "O": [[5.79, 6.1, 4.31], [6.43, 0.19, 4.24], [0.18, 5.68, 2.21], [8.66, 9.77, 2.73], [10.59, 0.17, 5.5], [3.78, 9.38, 1.12], [6.04, 8.55, 2.43], [6.22, 5.59, 1.3], [6.3, 8.74, 5.36], [5.77, 10.36, 10.01], [0.42, 10.04, 2.61], [10.4, 4.07, 4.47], [10.66, 8.48, 9.01], [0.44, 3.06, 6.8], [6.3, 6.12, 7.36], [1.26, 9.98, 10.66], [9.25, 4.91, 6.72], [7.69, 5.67, 9.79], [5.6, 1.81, 8.55], [2.83, 9.63, 5.71], [2.91, 5.88, 8.58], [4.2, 6.83, 2.03], [8.27, 1.99, 10.54], [1.96, 7.48, 0.89], [2.68, 8.37, 3.41], [1.78, 3.23, 2.9], [0.6, 8.08, 5.03], [7.17, 2.52, 2.18], [7.94, 10.56, 6.35], [5.35, 3.14, 5.96], [4.88, 8.35, 7.82], [8.21, 8.43, 8.54], [5.16, 2.04, 0.2], [0.34, 1.83, 9.91], [2.39, 3.41, 8.87], [5.31, 0.1, 6.59], [8.0, 6.66, 2.77], [2.53, 8.62, 8.79], [3.46, 0.47, 9.67], [2.04, 5.54, 4.39], [4.37, 2.22, 2.92], [9.41, 10.29, 10.8], [8.88, 2.44, 5.81], [1.0, 5.21, 10.3], [7.32, 8.27, 0.08], [3.36, 6.94, 6.03], [9.48, 0.84, 8.16], [4.86, 7.11, 10.13], [1.32, 10.55, 8.04], [9.02, 4.04, 1.15], [3.57, 4.71, 0.06], [9.69, 1.54, 1.86], [2.32, 0.86, 3.94], [2.49, 1.26, 1.34], [6.15, 0.03, 1.69], [9.84, 7.2, 0.29], [3.14, 1.37, 7.15]], "Si": [[2.75, 1.91, 2.79], [3.1, 8.03, 1.87], [1.13, 9.38, 9.2], [9.97, 3.68, 6.0], [8.51, 2.5, 1.25], [5.02, 0.99, 9.83], [6.52, 10.3, 5.69], [2.47, 4.79, 9.69]], "Zr": [[1.14, 10.0, 4.46], [3.41, 10.1, 7.43], [6.73, 7.24, 9.03], [1.32, 1.86, 8.19], [8.32, 5.9, 0.97], [5.3, 7.1, 5.98]]}}, "density": {"method": "The volume that VASP's r²SCAN+rVV10 gave after the learned potential's quench.", "known_error": "It was 4% from the measured density (root mean square) in 45 oxide glasses and dense films.", "g_per_cm3": 3.13}, "thermal_conductivity": {"method": "Calculated by the harmonic theory of Allen and Feldman, in r²SCAN+rVV10 without spin, by our plane-wave PAW DFT code. That relaxed the cell's atoms again at its volume, to 0.003 eV/Å, and found its force constants by perturbation theory, at 500 eV and Γ. They were interpolated to 4×4×4 wavevectors, with the long-ranged forces of the Born charges. A mode's diffusivity sums its couplings to the others by the heat flux, and we gave that sum's delta function a Gaussian's standard deviation of 1.2 meV, which is four spacings of the lower half of the modes. The modes have Bose–Einstein statistics, and the structure is frozen at every temperature. Anharmonicity, the long free paths of sound waves, any electrons' heat and a film's interfaces are left out.", "known_error": "It usually reads low, and it failed its check on films. For about 55 bulk oxide glasses at room temperature, it gave a median 0.8 of the measured value, and 0.65 to 1.1 for eight in ten. About a quarter of those were measured as diffusivities, which we multiplied by our own heat capacities. For 19 oxide and nitride films the median was 0.8 too, but that range was 0.5 to 1.6, and it predicted the changes between one laboratory's films no better than assuming none. In–Zn and In–Ga–Zn oxides read 0.45 to 0.75, and no oxide of Hf or Zr could be checked. Other temperatures are nearly unchecked, and the cold values can be much lower still, as Si₃N₄'s was at 100 K.", "at_300_k_w_per_m_k": 0.881, "along_x_y_and_z_at_300_k_w_per_m_k": [0.866, 0.84, 0.937], "by_temperature_w_per_m_k": {"100 K": 0.467, "150 K": 0.634, "200 K": 0.746, "250 K": 0.824, "300 K": 0.881, "400 K": 0.954, "500 K": 0.998, "600 K": 1.02}}, "dielectric_response": {"method": "Perturbation theory in r²SCAN+rVV10 by our DFT code, on a shifted 2×2×2 mesh, with the ions' part from the harmonic modes at Γ. One soft mode can dominate that part in a cell.", "known_error": "These weren't themselves checked against measurements. In 356 oxide cells both constants were a median 2% above those of a method in VASP, whose static constant erred by about 25% against measured oxides. That one was 1.6 to 1.8 times too high for five of nine films with much La or Zr, and only 0.4 to 0.6 of the four highest measured constants, those of Nb₂O₅, SrTa₂O₆, LaLuO₃ and a bismuth borate.", "electronic_dielectric_constant": 2.75, "static_dielectric_constant": 10.5, "mean_born_charges_e": {"Al": 2.68, "Na": 1.1, "O": -1.85, "Si": 3.13, "Zr": 4.3}}, "run_times": ["r²SCAN+rVV10 relaxation, perturbation theory with a field and Allen–Feldman sums in our DFT code (99 atoms): 455 s on 16 vCPUs (AMD EPYC)."]}